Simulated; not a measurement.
{"material": "amorphous SiO₂/largely crystalline HfO₂ with an oxide layer of 50% Dy and 50% La, at 3.6×10¹⁴ cations/cm²", "family": "thinner and thicker dipole layers between amorphous silica and largely crystalline hafnia", "design": {"dopant": "La", "codopant": "Dy", "share": 50, "cations": 4}, "added_cations_1e14_per_cm2": {"Dy": 1.81, "La": 1.81}, "method": "Learned potentials made this structure. NEP89 quenched the two films, and PET-MAD relaxed them, and then, with every mass set to 25 u, melted the middle of the stack at 5000 K, held it at 3200 K for 4.5 ps, cooled it to 1400 K in 9 ps and then to 100 K, and relaxed it. r²SCAN in our DFT code at 500 eV (PAW, Γ point, dipole correction) then relaxed it for up to 12 steps, towards 0.12 eV/Å. Atoms tagged 0 stayed where the potentials put them, and those tagged 2 moved as one body. The undoped stacks' and crystalline oxides' values were calculated beforehand in our DFT code, with the same PAW files. A threshold shift is the vacuum step of a blank, which is the same stack with a layer of HfO₂, less this stack's. The learned potential is poor for open 4f shells, so it melted Y in place of Dy, and only the DFT relaxation tells the two apart. There Dy is trivalent, with its 4f electrons held in the core, so their levels are left out of the gap. The blank's layer has as many cations as this one. What HSE06 adds to the blank is taken from a blank with eight. No cell was tested for whether bonds still join the silica to the hafnia.", "check_against_measurements": "At this dose the method failed its check. With La, Al and Y, mean shifts from the blank were 0.165 V off, where predicting no shift gives 0.166, though the three came out in the measured order. From the stack with no layer, which wasn't the check's zero, they were 0.05 V off. The measured values were interpolated or scaled from other doses, and the other elements and quantities are unchecked at this one. Measured with Dy alone, in other stacks: about −0.25 V from a 1 nm cap, of which an unknown share reached the interface (Van Elshocht et al., Journal of Vacuum Science and Technology B 27, 209, 2009). Measured with La alone, in other stacks: −55 mV for each 10¹⁴/cm² (Suarez-Segovia et al., IEEE Electron Device Letters), and −0.35 V from a cap of unknown dose (Sato et al., VLSI Symposium 2008).", "limits": "There is no silicon channel, gate metal or fixed charge, and the layer was put at the interface by hand. The potentials have no explicit long-range electrostatics. PET-MAD's energies favour large dipoles more than r²SCAN's do, so it probably exaggerates differences between layers. The slab's free faces can set its gap. The melt's height is fixed by an assumed volume for each oxide, which the added thickness mostly repeats.", "note": "This is one small glass. Its step scatters from glass to glass by 0.6 to 1.2 V, depending on the layer, so only the mean of many is a prediction. A state's shares are as our DFT code divides it among the atoms, and another division would give other shares.", "caution": "Some of these results are doubtful; see the notes after them.", "zero_of_the_shifts": "The blank only adds HfO₂ to HfO₂, which should shift nothing, yet its vacuum step lies 0.21 ± 0.05 V from that of the stack with no layer, for an unknown cause. So the zero of these shifts is unsure by about that much, and those from the blank were mostly more negative than the measured ones.", "threshold_shift_of_all_cells_V": {"mean": -0.312, "standard_error": 0.072, "cells": 128, "mean_from_the_stack_with_no_layer": -0.099}, "r2SCAN": {"vacuum_step_hafnia_less_silica_eV": -2.451, "slab_gap_eV": 3.752, "highest_filled_state_shares": {"Si": 0.01, "O": 0.92, "Hf": 0.06, "La": 0.0, "Dy": 0.01}, "lowest_empty_state_shares": {"Si": 0.0, "O": 0.41, "Hf": 0.59, "La": 0.0, "Dy": 0.0}, "threshold_shift_V": 0.043, "largest_force_left_eV_per_angstrom": 0.098, "dopants": {"Dy": {"effective_coordination_number": 5.18, "oxygen_bond_angstrom": 2.256, "share_of_its_oxygens_on_Si": 0.5, "share_of_its_oxygens_on_Hf": 0.58}, "La": {"effective_coordination_number": 5.82, "oxygen_bond_angstrom": 2.472, "share_of_its_oxygens_on_Si": 0.5, "share_of_its_oxygens_on_Hf": 0.71}}, "Si_O_Si_bridges": 40, "oxygens_on_one_Si": 16, "O_O_bonds": 0}, "structure_from_the_learned_potentials": {"cell_angstrom": [10.5, 10.5, 28.0], "elements": "Si O O O O O Si O O O O O Si Si O Si O O O Si O O O Si O Si Si Si O O Si Si O Si Si Si O O O Si Si O Si O O Si O O O O O Si O Si O O O O Si O Si O Si O O O O O O O O O O O O O O O Hf Hf O O O O O Hf Hf Hf Hf O O O O O O O Hf O Hf Hf O Hf O Hf Hf O O O O O Hf O O O O O O Hf O O O Hf O O Hf Hf O Hf O O Hf O Hf Hf O Hf O O O O O O Hf Hf O La O La Dy Dy O O O O", "tags": "1101111100111111100001001000011101100010000010000010101010100010111001111112221212212121112122112122222122211121121221121211111222122122111222111111111111", "positions_angstrom": [[10.37, 1.427, 11.712], [7.334, 8.286, 15.23], [5.498, 1.942, 7.781], [4.909, 8.518, 11.97], [7.103, 4.266, 10.817], [3.587, 8.2, 9.684], [2.626, 6.953, 9.361], [0.795, 5.796, 18.29], [8.62, 5.064, 6.681], [3.021, 6.167, 7.987], [4.0, 0.882, 12.574], [7.812, 6.601, 11.976], [4.937, 8.776, 10.364], [5.992, 3.511, 11.654], [4.072, 6.354, 12.96], [7.178, 5.455, 17.08], [5.536, 6.235, 10.641], [2.45, 4.68, 5.778], [6.457, 4.384, 8.01], [3.416, 8.642, 6.242], [3.221, 0.674, 7.421], [8.036, 6.02, 9.298], [1.993, 8.897, 7.038], [6.089, 3.212, 6.958], [2.645, 5.068, 15.488], [8.752, 9.887, 7.303], [2.376, 6.126, 6.472], [6.188, 8.374, 7.793], [5.011, 3.895, 5.955], [3.678, 1.868, 9.917], [4.221, 5.705, 11.437], [4.558, 1.122, 11.106], [9.232, 0.253, 6.003], [7.203, 5.893, 10.698], [9.78, 3.548, 15.245], [0.744, 7.982, 7.564], [3.233, 3.182, 7.773], [9.786, 8.64, 7.475], [1.117, 7.528, 9.105], [7.53, 5.58, 7.797], [8.826, 3.444, 6.582], [0.48, 1.343, 7.621], [0.002, 1.269, 6.061], [3.533, 9.895, 5.212], [2.856, 5.927, 10.602], [3.462, 3.5, 6.174], [7.404, 2.807, 6.111], [4.726, 8.61, 7.175], [8.807, 0.345, 8.622], [3.287, 2.171, 5.267], [3.926, 8.717, 14.496], [3.953, 1.818, 8.322], [1.216, 1.875, 12.598], [2.821, 0.724, 5.814], [4.467, 4.128, 11.725], [9.991, 2.781, 5.654], [5.962, 1.981, 11.213], [9.069, 2.975, 8.124], [3.788, 8.013, 13.051], [6.768, 6.92, 7.375], [9.789, 1.638, 8.681], [0.836, 6.633, 6.634], [1.57, 1.656, 14.181], [7.237, 9.408, 7.129], [4.976, 10.356, 10.216], [10.416, 1.872, 10.151], [0.665, 2.708, 15.036], [3.229, 7.18, 5.561], [1.272, 0.677, 5.3], [6.01, 5.738, 18.225], [6.403, 3.588, 13.217], [6.197, 8.4, 9.407], [8.924, 5.274, 19.241], [9.328, 4.673, 14.242], [9.271, 1.934, 18.946], [10.068, 5.367, 22.739], [2.011, 5.373, 22.778], [7.579, 3.624, 20.97], [2.697, 1.901, 17.213], [0.863, 0.117, 22.359], [8.761, 0.098, 17.041], [10.106, 3.616, 20.782], [2.013, 8.866, 22.779], [6.652, 5.503, 15.566], [4.813, 5.379, 22.72], [4.994, 0.033, 18.528], [3.444, 8.871, 21.244], [10.072, 10.495, 18.536], [0.651, 9.16, 13.117], [3.625, 8.988, 19.141], [4.814, 1.878, 22.722], [3.775, 0.15, 16.889], [10.105, 7.118, 20.782], [4.854, 7.123, 20.762], [1.209, 0.614, 17.575], [6.194, 1.801, 18.648], [8.696, 5.374, 21.266], [2.287, 8.272, 12.51], [8.696, 1.874, 21.266], [0.864, 7.119, 22.361], [7.582, 7.126, 20.971], [6.104, 0.127, 22.354], [4.813, 8.876, 22.718], [7.57, 2.003, 13.657], [0.865, 3.618, 22.361], [2.325, 0.119, 20.961], [4.853, 3.622, 20.766], [6.275, 0.016, 16.812], [1.26, 0.04, 14.481], [3.73, 5.289, 19.156], [6.106, 3.625, 22.354], [6.054, 2.205, 15.446], [6.037, 8.612, 18.338], [7.253, 5.376, 22.783], [3.68, 1.764, 19.029], [2.328, 3.622, 20.964], [10.069, 8.875, 22.738], [7.558, 8.904, 16.967], [4.108, 3.617, 17.14], [2.015, 1.868, 22.778], [9.084, 2.069, 12.42], [6.106, 7.126, 22.351], [9.725, 4.084, 16.762], [8.27, 6.732, 17.267], [2.501, 5.171, 17.392], [10.185, 3.783, 18.629], [3.329, 7.067, 17.217], [3.445, 1.871, 21.247], [7.256, 1.878, 22.788], [7.578, 0.128, 20.972], [5.336, 3.684, 18.701], [7.253, 8.878, 22.784], [3.444, 5.374, 21.246], [4.633, 7.228, 18.695], [2.325, 7.121, 20.959], [8.696, 8.877, 21.265], [8.781, 8.876, 19.135], [7.182, 3.832, 17.554], [10.287, 10.305, 11.796], [4.852, 0.124, 20.765], [10.073, 1.868, 22.735], [10.104, 0.115, 20.779], [9.811, 7.068, 18.659], [7.366, 1.767, 16.904], [1.573, 3.364, 18.035], [2.171, 8.964, 16.443], [6.774, 0.31, 13.625], [4.629, 4.268, 14.777], [4.897, 0.295, 14.572], [8.324, 6.651, 14.067], [10.136, 7.913, 14.11], [0.359, 8.598, 17.791], [8.676, 2.29, 15.334], [3.006, 1.913, 14.98]]}, "structure_after_r2SCAN": {"cell_angstrom": [10.5, 10.5, 28.0], "elements": "Si O O O O O Si O O O O O Si Si O Si O O O Si O O O Si O Si Si Si O O Si Si O Si Si Si O O O Si Si O Si O O Si O O O O O Si O Si O O O O Si O Si O Si O O O O O O O O O O O O O O O Hf Hf O O O O O Hf Hf Hf Hf O O O O O O O Hf O Hf Hf O Hf O Hf Hf O O O O O Hf O O O O O O Hf O O O Hf O O Hf Hf O Hf O O Hf O Hf Hf O Hf O O O O O O Hf Hf O La O La Dy Dy O O O O", "tags": "1101111100111111100001001000011101100010000010000010101010100010111001111112221212212121112122112122222122211121121221121211111222122122111222111111111111", "positions_angstrom": [[10.336, 1.092, 11.606], [7.21, 7.818, 15.068], [5.498, 1.942, 7.781], [4.829, 8.315, 11.992], [7.184, 4.116, 10.706], [3.548, 8.094, 9.723], [2.585, 6.867, 9.369], [0.582, 5.283, 18.038], [8.62, 5.064, 6.681], [3.021, 6.167, 7.987], [4.063, 0.958, 12.608], [7.796, 6.41, 11.949], [4.899, 8.648, 10.393], [6.112, 3.349, 11.568], [4.07, 6.03, 12.846], [6.965, 4.946, 16.91], [5.556, 6.072, 10.549], [2.45, 4.68, 5.778], [6.457, 4.384, 8.01], [3.416, 8.642, 6.242], [3.221, 0.674, 7.421], [8.079, 5.986, 9.282], [1.993, 8.897, 7.038], [6.089, 3.212, 6.958], [2.452, 4.515, 15.284], [8.752, 9.887, 7.303], [2.376, 6.126, 6.472], [6.188, 8.374, 7.793], [5.011, 3.895, 5.955], [3.759, 1.841, 9.922], [4.246, 5.467, 11.296], [4.586, 1.06, 11.11], [9.232, 0.253, 6.003], [7.22, 5.754, 10.637], [9.598, 3.016, 15.084], [0.744, 7.982, 7.564], [3.233, 3.182, 7.773], [9.786, 8.64, 7.475], [1.094, 7.485, 9.111], [7.53, 5.58, 7.797], [8.826, 3.444, 6.582], [0.48, 1.343, 7.621], [0.002, 1.269, 6.061], [3.533, 9.895, 5.212], [2.862, 5.737, 10.514], [3.462, 3.5, 6.174], [7.404, 2.807, 6.111], [4.726, 8.61, 7.175], [8.807, 0.345, 8.622], [3.287, 2.171, 5.267], [3.778, 8.295, 14.444], [3.953, 1.818, 8.322], [1.154, 1.534, 12.522], [2.821, 0.724, 5.814], [4.561, 3.897, 11.548], [9.991, 2.781, 5.654], [6.098, 1.773, 11.212], [9.069, 2.975, 8.124], [3.708, 7.648, 12.978], [6.768, 6.92, 7.375], [9.789, 1.638, 8.681], [0.836, 6.633, 6.634], [1.422, 1.178, 14.082], [7.237, 9.408, 7.129], [4.864, 10.225, 10.306], [10.41, 1.804, 10.156], [0.465, 2.126, 14.985], [3.229, 7.18, 5.561], [1.272, 0.677, 5.3], [5.83, 5.235, 18.085], [6.482, 3.392, 13.132], [6.165, 8.359, 9.417], [8.735, 4.761, 19.06], [9.304, 4.228, 14.13], [9.087, 1.417, 18.801], [9.892, 4.848, 22.552], [1.835, 4.854, 22.591], [7.404, 3.106, 20.783], [2.503, 1.398, 17.066], [0.687, -0.402, 22.172], [8.58, -0.364, 16.863], [9.93, 3.098, 20.594], [1.837, 8.347, 22.591], [6.415, 5.02, 15.416], [4.637, 4.86, 22.533], [4.821, -0.475, 18.338], [3.268, 8.353, 21.056], [9.879, 9.989, 18.352], [0.509, 8.704, 12.873], [3.439, 8.476, 18.964], [4.639, 1.359, 22.534], [3.598, -0.345, 16.738], [9.929, 6.6, 20.595], [4.678, 6.605, 20.574], [1.031, 0.091, 17.424], [6.01, 1.288, 18.435], [8.52, 4.856, 21.079], [2.214, 7.882, 12.404], [8.52, 1.356, 21.079], [0.688, 6.6, 22.173], [7.406, 6.608, 20.783], [5.928, -0.392, 22.166], [4.637, 8.357, 22.53], [7.35, 1.519, 13.394], [0.689, 3.099, 22.174], [2.149, -0.4, 20.773], [4.677, 3.103, 20.578], [6.097, -0.464, 16.587], [1.128, -0.453, 14.258], [3.531, 4.779, 18.968], [5.93, 3.107, 22.166], [5.867, 1.748, 15.209], [5.823, 8.109, 18.108], [7.077, 4.858, 22.596], [3.506, 1.272, 18.866], [2.152, 3.103, 20.776], [9.893, 8.356, 22.551], [7.386, 8.432, 16.796], [3.924, 3.108, 16.95], [1.839, 1.349, 22.591], [9.002, 1.559, 12.357], [5.93, 6.607, 22.163], [9.46, 3.484, 16.622], [8.087, 6.201, 17.07], [2.316, 4.657, 17.178], [10.006, 3.267, 18.461], [3.12, 6.557, 17.033], [3.269, 1.352, 21.059], [7.08, 1.359, 22.601], [7.402, -0.391, 20.784], [5.137, 3.172, 18.511], [7.077, 8.359, 22.597], [3.268, 4.855, 21.059], [4.43, 6.718, 18.503], [2.149, 6.603, 20.772], [8.52, 8.358, 21.077], [8.58, 8.363, 18.945], [6.969, 3.322, 17.37], [10.346, 9.973, 11.527], [4.676, -0.394, 20.578], [9.897, 1.35, 22.547], [9.928, -0.404, 20.592], [9.618, 6.546, 18.458], [7.185, 1.29, 16.683], [1.383, 2.861, 17.873], [1.967, 8.473, 16.254], [6.628, -0.206, 13.48], [4.447, 3.711, 14.531], [4.765, -0.147, 14.478], [8.253, 6.184, 14.005], [10.04, 7.507, 13.978], [0.126, 8.097, 17.581], [8.451, 1.806, 15.083], [2.829, 1.414, 14.907]]}, "notes_on_the_results": {"known_limit": "Where our DFT code holds a lanthanide's 4f shell in the core, it uses pslibrary's PAW files with an added f projector. That projector was set by agreement with VASP, so a repeat in VASP isn't wholly independent. "}, "run_times": ["melt and quench of 2 cells with the learned potential PET-MAD, 64 runs (154 atoms): 1,974 to 5,751 s each on 4 vCPUs (AMD EPYC, Intel Xeon).", "r²SCAN relaxation in our DFT code, 128 runs (154 atoms): 101 to 719 s each on 16 vCPUs (AMD EPYC, Intel Xeon).", "HSE06 single point in our DFT code, 4 runs (154 atoms): 476 to 935 s each on 16 vCPUs (AMD EPYC, Intel Xeon)."]}